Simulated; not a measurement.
{"formula": "AlIrO4", "space_group": "Cmmm", "property": "Bader charges", "method": {"name": "r²SCAN, with Bader's analysis of the density", "program": "our DFT code", "known_error": "In our tests on over 100 crystals, our DFT code's and VASP's mean charges of an element differed by 0.01 e in the median, and by about 0.3 e at most, in perchlorates, where our DFT code's match a calculation with all the electrons."}, "notes": ["Sites are numbered by element in the order of the structure's list, and are given only where an element's atoms differ by 0.05 e or more.", "A Bader charge is not an oxidation state: in a salt it's usually smaller, and in an alloy it also counts how the atoms share the space.", "Our own script averages the atoms' charges, and gives any maximum of the density on a bond between two like atoms of a non-metal or metalloid to those atoms.", "Electrons between the atoms, as in an electride, count as an atom's unless the density has a maximum there.", "The values leave out spin–orbit coupling.", "The remaining notes are on the crystal's structure and ground state.", "The ground state's two gaps alone don't show whether spin–orbit coupling has inverted the bands.", "Without a U, r²SCAN can turn an insulating oxide or halide with moments into a metal.", "The magnetic orders were compared without spin–orbit coupling, which is strong on Ir, and can change which is lowest.", "r²SCAN can give a metal moments that are too large, or that the real one lacks, and can choose the wrong order."], "caution": "The crystal's structure or ground state is in some doubt; see the notes after the results.", "values": {"mean_charges_e": {"Al": 2.59, "Ir": 2.12, "O": -1.18}, "charges_of_unlike_sites_e": {"O1": -1.29, "O2": -1.07}, "mean_basin_volumes_Å3": {"Al": 3.3, "Ir": 11.0, "O": 11.2}}, "structure": {"cell": {"a": 6.226, "b": 6.291, "c": 3.018}, "sites": [["Al", "2a", 0, 0, 0], ["Ir", "2c", 0.5, 0, 0.5], ["O", "4h", 0.1907, 0, 0.5], ["O", "4i", 0, 0.3019, 0]], "relaxed_in": "r²SCAN", "starting_structure": "a calculated one, made by putting other elements into a structure from the Materials Project or the Crystallography Open Database and relaxing it with the learned potential PET-OMat"}, "ground_state": {"method": "r²SCAN", "program": "our DFT code", "energy_above_hull_meV_per_atom": 41, "magnetic_order": "antiferromagnetic"}, "notes_on_the_results": {"notes": ["The remaining notes are on the crystal's structure and ground state.", "The crystal lies 41 meV per atom above another structure of this formula, one from Alexandria in space group I4_1md.", "By the formula's charges, its Ir has four 5d electrons, and in an octahedron spin–orbit coupling usually leaves such an ion with no moment (J = 0). So the real crystal may well have no moments on Ir, and no order of them. In our tests K₂OsBr₆ and Ba₂YIrO₆ kept their moments even with the coupling, though both are really non-magnetic (Warzanowski et al., doi:10.1103/PhysRevB.108.125120, 2023; and Hammerath et al., arXiv:1707.06027, 2017)."]}, "run_times": {"this_property": ["Our DFT code, r²SCAN single point with Bader charges (12 atoms, 720 k-points, spin-polarised): 28 s on 16 vCPUs (AMD EPYC)."]}}